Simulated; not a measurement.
{"formula": "Ag2InAsS4", "space_group": "P1", "property": "electric field gradients and quadrupole couplings", "method": {"name": "r²SCAN", "program": "dft", "known_error": "In our tests on 74 crystals, 83 quadrupole couplings of various elements lay typically 10% from the measured ones, and within 25% four times in five, though small ones can be far off."}, "notes": ["The gradients are for atoms at rest. Vzz is the tensor's principal value of largest size. A coupling is the size of eQVzz/h, for the isotope's tabulated quadrupole moment Q (Stone, IAEA, INDC(NDS)-0833, 2021). A site's number counts its element's sites in the structure's order.", "Spin–orbit coupling is left out, which can move the gradients at and beside In. In our tests it moved some heavy elements' by next to nothing, and Bi's in Bi₂Se₃ by over half.", "The remaining notes are on the crystal's structure and ground state.", "r²SCAN puts Cu's and Ag's filled d levels too high, so such a compound's gap is typically 0.6 to 1.1 eV too narrow, and can close."], "caution": "Some of these results are doubtful; see the notes after them.", "structure": {"cell": {"a": 4.104, "b": 6.75, "c": 6.445, "alpha": 82.16, "beta": 72.65, "gamma": 92.71}, "sites": [["Ag", "1a", 0, 0, 0], ["Ag", "1a", 0.2006, 0.7935, 0.5744], ["In", "1a", 0.501, 0.4928, 0.0589], ["As", "1a", 0.7913, 0.2636, 0.5277], ["S", "1a", 0.2399, 0.1362, 0.2927], ["S", "1a", 0.5733, 0.8304, 0.8388], ["S", "1a", 0.8697, 0.5737, 0.3101], ["S", "1a", 1.0244, 0.3683, 0.7815]], "relaxed_in": "r²SCAN", "starting_structure": "a calculated one from the Alexandria database"}, "values": {"sites": {"Ag1": {"Vzz_1e21_V_per_m2": 7.3, "asymmetry": 0.82}, "Ag2": {"Vzz_1e21_V_per_m2": -4.51, "asymmetry": 0.8}, "In": {"Vzz_1e21_V_per_m2": -11.4, "asymmetry": 0.83, "isotope": "115In", "quadrupole_coupling_size_MHz": 213, "highest_NQR_line_MHz": 33.5}, "As": {"Vzz_1e21_V_per_m2": -15.0, "asymmetry": 0.09, "Vzz_axis": "at 57° to its shortest bond (to S)", "isotope": "75As", "quadrupole_coupling_size_MHz": 112, "highest_NQR_line_MHz": 56.3}, "S1": {"Vzz_1e21_V_per_m2": 11.8, "asymmetry": 0.64, "isotope": "33S", "quadrupole_coupling_size_MHz": 19.7, "highest_NQR_line_MHz": 10.5}, "S2": {"Vzz_1e21_V_per_m2": 5.82, "asymmetry": 1.0, "isotope": "33S", "quadrupole_coupling_size_MHz": 9.77, "highest_NQR_line_MHz": 5.64}, "S3": {"Vzz_1e21_V_per_m2": 10.8, "asymmetry": 0.56, "isotope": "33S", "quadrupole_coupling_size_MHz": 18.1, "highest_NQR_line_MHz": 9.5}, "S4": {"Vzz_1e21_V_per_m2": 11.3, "asymmetry": 0.69, "isotope": "33S", "quadrupole_coupling_size_MHz": 18.9, "highest_NQR_line_MHz": 10.2}}}, "ground_state": {"method": "r²SCAN", "program": "dft", "energy_above_hull_meV_per_atom": 67, "magnetic_order": "none"}, "notes_on_the_results": {"notes": ["By Löwdin's projections, As's p orbital along the axis of Vzz holds 1.07 electrons, and the two across it 0.82 each on average. These counts move charge from anions to cations, so they compare only between sites with like neighbours, and to about 0.03 electron. In our tests such counts followed large changes of a gradient, but not always those of about 10%.", "Where the asymmetry is near 1, Vzz's sign and axis say little.", "The remaining notes are on the crystal's structure and ground state.", "The crystal's relaxation moved far from the starting structure."]}, "run_times": {"this_property": ["r²SCAN single point with electric field gradients (8 atoms, 264 k-points): 12 s on 16 vCPUs (AMD EPYC).", "r²SCAN single point (8 atoms, 264 k-points): 13 s on 16 vCPUs (AMD EPYC).", "Together these used 6.7 vCPU-minutes."]}}